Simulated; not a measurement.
{"reaction": "ZnCl(OMe) → ZnHCl + HCHO", "what": "β-Hydride elimination from OMe in chloro(methoxo)zinc, in the gas", "ligands": {"OMe": "methoxo"}, "about": "Each species is calculated as one uncharged molecule in vacuum, in its lowest form found, whatever its form in a real solid, liquid or vapour. Molecules are chosen to fill series, and some have never been made.", "series": ["β-Hydride elimination from X in ZnClX, in the gas", "β-Hydride elimination from OMe in Zn(OMe)Z, in the gas"], "method": {"program": "The DFT code, in Gaussian basis sets, with all electrons and scalar relativity (X2C).", "structures": "Shapes, conformers and spins were searched with the learned potential OrbMol-v2. The lowest few of each spin were then relaxed in PBE0-D3(BJ), which also gave the harmonic vibrations. That used x2c-TZVPPall on C and H, and the energies' basis on other atoms.", "energies": "Single points on those structures, each with a search for lower electronic states, in x2c-TZVPPall (quadruple zeta from K on) with added diffuse functions, and with no counterpoise correction. Open shells are unrestricted, and so is a singlet where that lowers it. Each species has the spin that is lowest in ωB97M-V, which is the main method. ωB97M(2) is a double hybrid.", "CCSD(T)": "On restricted Hartree–Fock orbitals, in x2c-TZVPPall, plus MP2's change on going to x2c-QZVPPall with added diffuse functions. Hf to Hg instead have cc-pwCVTZ-PP and cc-pwCVQZ-PP, with core potentials. The valence is correlated, with any shells just under it, and the rest is frozen. It isn't extrapolated to a complete basis.", "thermal_terms": "An ideal gas at 1 bar, of rigid rotors with PBE0-D3(BJ)'s unscaled harmonic vibrations. The entropy of modes under about 100 cm⁻¹ is damped by Grimme's formula. Only one conformer counts, so entropies and free energies of floppy molecules are rough. All the methods share these terms, and the spin–orbit shift.", "charges_and_bond_orders": "Intrinsic charges and spin populations come from the DFT code's own form of intrinsic atomic orbitals, and bond orders are Wiberg–Mayer indices in similar orbitals.", "spin_orbit_coupling": "Only degenerate radicals' first-order lowering is counted, from their PBE0 orbitals, or for a free atom from the DFT code's built-in PBE atom."}, "check_against_measurements": "This kind of step is unchecked, as the check had no such case. On 16 measured enthalpies of reductive elimination (of H2, CH4, SiH4 or a halogen, mostly from groups 13 and 14), ωB97M-V is off by a mean of 11 kJ/mol (3.7%), and passes the marks that were set beforehand.", "check_of_the_search": "Of 139 random reactions that were searched again, with 2.5 times the effort and other random starts, 0 of 263 species and 2 of 32 saddles came out over 4 kJ/mol lower. The largest fall in a barrier was 41 kJ/mol (13%). The reaction enthalpies moved by a mean of 0.1 kJ/mol (0.04%). That leaves out 1 whose repeat hadn't ended.", "products_less_reactants": {"enthalpy_at_298_K_kJ_per_mol": {"ωB97M-V": 94.9, "PBE0-D3(BJ)": 107.1, "r²SCAN-D4": 105.1, "ωB97M(2)": 99.6, "CCSD(T)": 103.4}, "agreement": "The 5 values agree on its sign. They span 12 kJ/mol, or 13% of ωB97M-V's.", "its_parts_kJ_per_mol": {"ωB97M-V electronic energy": 114.0, "spin–orbit shift": 0.0, "PBE0-D3(BJ) zero-point energy": -21.5, "heating to 298 K": 2.5}, "PBE0-D3(BJ)_entropy_at_298_K_J_per_mol_K": 134, "ωB97M-V_Gibbs_energy_at_1_bar_kJ_per_mol": {"298 K": 55, "500 K": 26, "700 K": -2}, "D3(BJ)_dispersion's_part_of_PBE0's_value_kJ_per_mol": 4.1}, "barrier": {"path": "One step, in the reactant's spin, in which a hydrogen moves from the ligand's β carbon to the centre, through a four-membered ring. No other mechanism was searched, and one may be faster.", "search": "It's the lowest found in 16 tries with the learned potential OrbMol-v2, refined in PBE0-D3(BJ). It was followed downhill to both sides in PBE0-D3(BJ) too.", "check_against_measurements": "This reaction counts as unchecked, as the check had too few cases like it. A check on 9 measured activation energies (of β-hydride elimination from alkyls of B, Al and Ga, and of the decay of SiH4, Si2H6 and GeH4) missed its marks, as only 5 gave a saddle in PBE0. With ωB97M-V added for such saddles, 9 of the same cases give one, and ωB97M-V is off by a mean of 10 kJ/mol (6.3%), and most on Si2H6, whose saddle lies under its products. Its changes between like molecules are 83% off, and too few are clear for a verdict.", "from_the_separate_reactants_to_the_saddle_without_tunnelling": {"enthalpy_at_298_K_kJ_per_mol": {"ωB97M-V": 155.0, "PBE0-D3(BJ)": 152.9, "r²SCAN-D4": 144.0, "ωB97M(2)": 159.1, "CCSD(T)": 153.7}, "agreement": "The 5 values agree on its sign. They span 15 kJ/mol, or 10% of ωB97M-V's.", "its_parts_kJ_per_mol": {"ωB97M-V electronic energy": 172.4, "spin–orbit shift": 0.0, "PBE0-D3(BJ) zero-point energy": -16.1, "heating to 298 K": -1.3}, "PBE0-D3(BJ)_entropy_at_298_K_J_per_mol_K": -9, "ωB97M-V_Gibbs_energy_at_1_bar_kJ_per_mol": {"298 K": 158, "500 K": 159, "700 K": 160}, "D3(BJ)_dispersion's_part_of_PBE0's_value_kJ_per_mol": -1.1}, "saddle_in_PBE0-D3(BJ)": {"imaginary_wavenumber_cm⁻¹": 510, "breaking": [{"bond": "C–H", "length_Å": 1.695, "order": 0.4}, {"bond": "Zn–O", "length_Å": 2.035, "order": 0.1}], "forming": [{"bond": "Zn–H", "length_Å": 1.624, "order": 0.24}], "moving_hydrogen's_intrinsic_charge_e": -0.35, "centre's_intrinsic_charge_e": 1.41, "atoms_Å": "Zn 0.000 0.000 0.000; Cl 0.894 -1.525 -1.105; C -1.081 1.873 0.512; O -0.927 1.658 -0.731; H -0.395 0.634 1.442; H -0.451 2.608 1.032; H -2.052 1.694 0.993"}}, "rates": {"method": "Transition-state theory for this one path, with no tunnelling or recrossing. It's capped where the step or its reverse would outrun the collisions of hard spheres 5 Å across. It's the forward rate alone, in the high-pressure limit, so a small molecule at a reactor's pressure can be far slower, and a surface far faster. The rates aren't checked against measurements, and an error of 10 kJ/mol changes one 8-fold at 300 °C. The methods share their entropies, whose error can be tenfold too, and isn't in the spread.", "200 °C": {"log10_of_the_rate_per_s": {"ωB97M-V": -4.5, "PBE0-D3(BJ)": -4.3, "r²SCAN-D4": -3.3, "ωB97M(2)": -5.0, "CCSD(T)": -4.4}, "spread_across_methods_in_powers_of_ten": 1.7, "in_ωB97M-V": {"set_by": "the saddle", "ΔH_kJ_per_mol": 155, "log10_of_the_prefactor_of_exp(−ΔH/RT)_per_s": 12.6}}, "300 °C": {"log10_of_the_rate_per_s": {"ωB97M-V": -1.4, "PBE0-D3(BJ)": -1.2, "r²SCAN-D4": -0.4, "ωB97M(2)": -1.8, "CCSD(T)": -1.3}, "spread_across_methods_in_powers_of_ten": 1.4, "in_ωB97M-V": {"set_by": "the saddle", "ΔH_kJ_per_mol": 155, "log10_of_the_prefactor_of_exp(−ΔH/RT)_per_s": 12.7}}, "400 °C": {"log10_of_the_rate_per_s": {"ωB97M-V": 0.8, "PBE0-D3(BJ)": 0.9, "r²SCAN-D4": 1.6, "ωB97M(2)": 0.5, "CCSD(T)": 0.9}, "spread_across_methods_in_powers_of_ten": 1.2, "in_ωB97M-V": {"set_by": "the saddle", "ΔH_kJ_per_mol": 155, "log10_of_the_prefactor_of_exp(−ΔH/RT)_per_s": 12.8}}}, "species": [{"species": "ZnCl(OMe)", "name": "chloro(methoxo)zinc", "formula": "CH3ClOZn", "spin": "singlet", "starts_relaxed": {"by the learned potential": 32, "by DFT, until clearly higher": 3}, "in_PBE0-D3(BJ)": {"bonds_to_the_centre": [{"ligand": "Cl", "count": 1, "distances_Å": {"Zn–Cl": 2.065}, "bond_order": 0.52, "relaxed_force_constant_N_per_m": 270, "ligand's_intrinsic_charge_e": -0.67}, {"ligand": "OMe", "count": 1, "distances_Å": {"Zn–O": 1.752}, "bond_order": 0.47, "relaxed_force_constant_N_per_m": 369, "ligand's_intrinsic_charge_e": -0.71}], "angles_degrees": {"Cl–Zn–O": [175]}, "centre's_charge_e": {"intrinsic": 1.38, "Bader": 1.17}, "dipole_moment_D": 1.52, "highest_filled_level_eV": -7.79, "orbital_gap_eV": 6.45, "zero_point_energy_kJ_per_mol": 111.8, "entropy_at_298_K_J_per_mol_K": 329, "strongest_harmonic_infrared_bands_[cm⁻¹,km/mol]": [[642, 62], [1133, 224], [2993, 105], [3047, 50], [3079, 34]], "atoms_Å": "Zn 0.000 0.000 0.000; Cl 1.305 -1.469 -0.636; C -1.263 1.876 1.664; O -1.163 1.243 0.413; H -1.492 1.175 2.475; H -0.351 2.422 1.934; H -2.080 2.601 1.613"}}, {"species": "ZnHCl", "name": "chlorohydridozinc", "formula": "HClZn", "spin": "singlet", "starts_relaxed": {"by the learned potential": 8, "by DFT, until clearly higher": 3}, "in_PBE0-D3(BJ)": {"bonds_to_the_centre": [{"ligand": "H", "count": 1, "distances_Å": {"Zn–H": 1.502}, "bond_order": 0.66, "relaxed_force_constant_N_per_m": 242, "ligand's_intrinsic_charge_e": -0.43}, {"ligand": "Cl", "count": 1, "distances_Å": {"Zn–Cl": 2.084}, "bond_order": 0.4, "relaxed_force_constant_N_per_m": 253, "ligand's_intrinsic_charge_e": -0.72}], "angles_degrees": {"Cl–Zn–H": [180]}, "centre's_charge_e": {"intrinsic": 1.16, "Bader": 0.89}, "dipole_moment_D": 1.76, "highest_filled_level_eV": -8.93, "orbital_gap_eV": 8.27, "zero_point_energy_kJ_per_mol": 20.2, "entropy_at_298_K_J_per_mol_K": 244, "strongest_harmonic_infrared_bands_[cm⁻¹,km/mol]": [[431, 35], [457, 128], [2034, 70]], "atoms_Å": "Zn 0.000 0.000 0.000; H 1.409 -0.118 0.508; Cl -1.954 0.163 -0.706"}}, {"species": "HCHO", "name": "formaldehyde", "formula": "CH2O", "smiles": "C=O", "spin": "singlet"}], "run_times": ["search over shapes, conformers and spins, with the learned potential OrbMol-v2, 3 runs (3 to 7 atoms): 12 to 25 s each on 4 vCPUs (AMD EPYC, Intel Xeon).", "PBE0-D3(BJ) relaxations and vibrations, in the DFT code, 3 runs (3 to 7 atoms): 8 to 164 s each on 4 vCPUs (AMD EPYC).", "single points in four functionals, with PBE0's charges and bond orders, in the DFT code, 4 runs (3 to 7 atoms): 11 to 60 s each on 4 vCPUs (AMD EPYC).", "CCSD(T) in a triple-zeta basis, and MP2 in a quadruple-zeta one, in the DFT code, 2 runs (7 atoms): 32 to 33 s each on 8 vCPUs (AMD EPYC).", "CCSD(T) in a triple-zeta basis, and MP2 in a quadruple-zeta one, in the DFT code, 2 runs (3 to 4 atoms): 4 to 8 s each on 4 vCPUs (AMD EPYC).", "search for the saddle point, with the learned potential OrbMol-v2 (7 atoms): 55 s on 4 vCPUs (AMD EPYC).", "PBE0-D3(BJ) saddle search and vibrations, in the DFT code (7 atoms): 200 s on 4 vCPUs (AMD EPYC)."]}